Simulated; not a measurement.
{"material": "amorphous Al₇₅Sc₂₅ oxide", "nominal_atomic_percent": {"Al": 30.0, "O": 60.0, "Sc": 10.0}, "how_its_cells_were_made": "The learned potential PET-MAD-S 1.6 cooled 6 melts of about 100 atoms (starting temperature 3200 to 3600 K) at 71 to 79 K/ps, with its pressure corrected to DFT's, to 45% of their starting temperature, and then to 300 K in a few ps. VASP, in r²SCAN+rVV10 without spin, then relaxed each glass's atoms and volume at 0 K. Springs kept the hot anions from pairing. So fast a quench leaves more disorder than a real glass has, and the composition may really crystallise or unmix.", "cell": "Number 2 of 6. One cell's values scatter about the glass's.", "atoms_in_the_cell": {"Al": 30, "O": 60, "Sc": 10}, "structure": {"method": "A learned potential's quench, last relaxed in r²SCAN+rVV10 by our DFT code.", "cubic_cell_side_angstrom": 10.359, "positions_angstrom": {"Al": [[4.92, 2.38, 8.06], [3.63, 1.9, 0.23], [1.27, 4.26, 6.52], [2.26, 7.71, 7.55], [7.31, 0.4, 2.56], [1.94, 5.65, 9.45], [9.68, 6.84, 8.62], [6.17, 7.72, 10.2], [8.47, 2.31, 0.84], [6.76, 0.85, 5.56], [4.91, 6.69, 8.02], [7.9, 4.15, 3.51], [9.61, 9.36, 1.78], [2.29, 5.88, 4.32], [8.58, 9.85, 9.31], [7.75, 1.96, 8.15], [8.94, 6.24, 1.25], [4.03, 0.62, 4.5], [2.99, 4.57, 1.51], [1.04, 2.75, 0.58], [3.91, 9.42, 1.43], [9.48, 4.17, 8.86], [2.14, 1.13, 6.81], [6.16, 0.48, 10.15], [0.25, 4.16, 3.31], [10.07, 1.49, 6.92], [1.51, 7.51, 1.73], [7.69, 8.43, 4.31], [9.3, 5.99, 5.6], [4.95, 7.16, 5.3]], "O": [[8.88, 8.35, 8.36], [7.97, 5.0, 5.11], [1.81, 7.41, 3.52], [0.41, 9.82, 3.03], [9.33, 2.87, 7.65], [0.87, 4.66, 8.21], [9.06, 7.62, 5.03], [2.73, 4.95, 5.82], [9.26, 3.06, 3.99], [1.01, 7.21, 8.88], [7.19, 6.57, 1.18], [4.0, 10.08, 3.04], [7.47, 3.75, 8.85], [9.32, 5.7, 9.95], [0.42, 5.14, 5.07], [10.12, 0.42, 5.45], [6.2, 1.08, 1.45], [5.16, 0.16, 5.78], [8.69, 0.42, 7.72], [5.95, 6.09, 9.33], [5.41, 8.31, 8.6], [5.0, 8.02, 1.21], [10.06, 7.6, 1.55], [7.12, 9.29, 10.23], [4.34, 0.22, 0.08], [4.1, 6.13, 4.11], [9.01, 5.76, 7.36], [4.24, 2.39, 4.39], [4.85, 2.91, 9.74], [3.22, 6.28, 8.33], [3.54, 1.42, 7.73], [0.96, 8.11, 6.33], [6.08, 4.29, 3.7], [4.72, 5.03, 1.4], [2.23, 6.2, 0.84], [7.64, 9.68, 5.52], [8.01, 9.14, 2.72], [2.25, 8.95, 1.02], [3.82, 7.97, 6.37], [1.96, 4.74, 3.02], [2.76, 9.2, 8.34], [9.26, 5.16, 2.61], [1.95, 1.38, 0.02], [6.01, 0.96, 8.38], [9.8, 3.09, 10.33], [7.38, 3.49, 1.62], [1.19, 2.53, 6.24], [2.53, 0.23, 5.35], [9.93, 9.82, 0.09], [6.76, 1.35, 3.88], [6.16, 7.64, 4.14], [5.71, 6.12, 6.51], [0.87, 0.52, 7.86], [8.89, 1.02, 2.01], [3.63, 2.76, 1.75], [2.15, 4.0, 0.01], [5.16, 3.73, 7.02], [7.18, 2.29, 6.47], [0.73, 2.7, 2.31], [7.88, 1.29, 9.88]], "Sc": [[10.23, 1.36, 3.59], [7.11, 4.47, 6.87], [4.52, 9.77, 7.59], [6.17, 4.45, 0.03], [5.42, 2.64, 2.69], [9.37, 9.16, 6.53], [4.53, 4.18, 5.2], [1.41, 9.08, 4.61], [1.49, 9.92, 9.67], [5.52, 6.5, 2.49]]}}, "density": {"method": "The volume that VASP's r²SCAN+rVV10 gave after the learned potential's quench.", "known_error": "It was 4% from the measured density (root mean square) in 45 oxide glasses and dense films.", "g_per_cm3": 3.31}, "thermal_conductivity": {"method": "Calculated by the harmonic theory of Allen and Feldman, in r²SCAN+rVV10 without spin, by our plane-wave PAW DFT code. That relaxed the cell's atoms again at its volume, to 0.003 eV/Å, and found its force constants by perturbation theory, at 500 eV and Γ. They were interpolated to 4×4×4 wavevectors, with the long-ranged forces of the Born charges. A mode's diffusivity sums its couplings to the others by the heat flux, and we gave that sum's delta function a Gaussian's standard deviation of 1.4 meV, which is four spacings of the lower half of the modes. The modes have Bose–Einstein statistics, and the structure is frozen at every temperature. Anharmonicity, the long free paths of sound waves, any electrons' heat and a film's interfaces are left out.", "known_error": "It usually reads low, and it failed its check on films. For about 55 bulk oxide glasses at room temperature, it gave a median 0.8 of the measured value, and 0.65 to 1.1 for eight in ten. About a quarter of those were measured as diffusivities, which we multiplied by our own heat capacities. For 19 oxide and nitride films the median was 0.8 too, but that range was 0.5 to 1.6, and it predicted the changes between one laboratory's films no better than assuming none. In–Zn and In–Ga–Zn oxides read 0.45 to 0.75, and no oxide of Hf or Zr could be checked. Other temperatures are nearly unchecked, and the cold values can be much lower still, as Si₃N₄'s was at 100 K.", "at_300_k_w_per_m_k": 1.47, "along_x_y_and_z_at_300_k_w_per_m_k": [1.49, 1.41, 1.51], "by_temperature_w_per_m_k": {"100 K": 0.595, "150 K": 0.925, "200 K": 1.17, "250 K": 1.34, "300 K": 1.47, "400 K": 1.63, "500 K": 1.72, "600 K": 1.78}}, "dielectric_response": {"method": "Perturbation theory in r²SCAN+rVV10 by our DFT code, on a shifted 2×2×2 mesh, with the ions' part from the harmonic modes at Γ. One soft mode can dominate that part in a cell.", "known_error": "These weren't themselves checked against measurements. In 356 oxide cells both constants were a median 2% above those of a method in VASP, whose static constant erred by about 25% against measured oxides. That one was 1.6 to 1.8 times too high for five of nine films with much La or Zr, and only 0.4 to 0.6 of the four highest measured constants, those of Nb₂O₅, SrTa₂O₆, LaLuO₃ and a bismuth borate.", "electronic_dielectric_constant": 3.18, "static_dielectric_constant": 13.5, "mean_born_charges_e": {"Al": 2.81, "O": -1.99, "Sc": 3.53}}, "run_times": ["r²SCAN+rVV10 relaxation, perturbation theory with a field and Allen–Feldman sums in our DFT code (100 atoms): 361 s on 16 vCPUs (AMD EPYC)."]}